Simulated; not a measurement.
{"formula": "KTl2Np3S8", "space_group": "R3m", "property": "magnetic ground state among collinear orders", "method": {"name": "r²SCAN+rVV10", "program": "dft", "known_error": "On compounds of Ce, Yb and the actinides in our tests, it told rightly whether a magnet has a net moment or is an antiferromagnet in 29 of 41, and gave moments to 30 of 43 that have no magnetic order."}, "notes": ["The moments are spins alone, and a site's is that within a sphere whose radius is about 0.4 of its atom's shortest bond.", "A label such as Tl1 counts that element's sites, in the structure's order.", "The values with spin–orbit coupling rest on a further run, with no atom moved and the spins started along c. All the others leave it out. A small change in an actinide's spin doesn't show that the coupling matters little.", "The polarisation is averaged over about 0.1 eV.", "A partly filled 5f shell has several states in r²SCAN, and a calculation can end in one that is up to 0.1 eV per atom above the lowest, with another gap and another ranking of the magnetic orders.", "The moments on neptunium are the spins alone, without the orbital moment, which opposes the spin and is usually as large or larger. The real moments on neptunium, and their order, may be quite different, or they may vanish.", "r²SCAN+rVV10 can give a metal moments that are too large, or that the real one lacks, and can choose the wrong order."], "caution": "Some of these results are doubtful; see the notes after them.", "values": {"magnetic_order": "ferromagnetic", "kind_of_order_is_decided_in_this_method": false, "net_moment_μB_per_formula_unit": 8.0, "magnetisation_T": 0.22, "site_moments_μB": {"Tl1": -0.04, "Tl2": -0.06, "Np": 2.84, "S1": -0.12, "S2": -0.09, "S3": -0.13, "S4": -0.14}, "spin_polarisation_at_fermi_level_percent": 93, "with_spin_orbit": {"sizes_of_spin_moments_μB": {"Np": 2.66}, "net_spin_moment_μB_per_formula_unit": 7.63}, "without_it_on_the_same_k_points": {"sizes_of_spin_moments_μB": {"Np": 2.84}, "net_spin_moment_μB_per_formula_unit": 8.0}, "list_of_orders_from_another_structure_or_filling": [{"order": "spins opposed in 1/3 of the Np–Np pairs at 4.02 Å, 2/3 at 6.96 Å and 1/3 at 7.95 Å", "energy_meV_per_magnetic_atom": -3.7}, {"order": "spins opposed in 2/3 of the Np–Np pairs at 4.02 Å, 1/3 at 6.96 Å and 1/3 at 7.95 Å", "energy_meV_per_magnetic_atom": -3.5}, {"order": "spins opposed in none of the Np–Np pairs at 4.02 Å, none at 6.96 Å and all at 7.95 Å", "energy_meV_per_magnetic_atom": -0.5}, {"order": "parallel spins", "energy_meV_per_magnetic_atom": 0}]}, "structure": {"cell": {"a": 8.145, "c": 22.136}, "sites": [["K", "3a", 0, 0, 0], ["Tl", "3a", 0, 0, 0.2594], ["Tl", "3a", 0, 0, 0.6369], ["Np", "9b", 0.1668, 0.8332, 0.4672], ["S", "3a", 0, 0, 0.4042], ["S", "3a", 0, 0, 0.8635], ["S", "9b", 0.1513, 0.8487, 0.7375], ["S", "9b", 0.1825, 0.8175, 0.1989]], "relaxed_in": "r²SCAN+rVV10", "starting_structure": "a calculated one from the Alexandria database"}, "ground_state": {"method": "r²SCAN+rVV10", "program": "dft", "energy_above_hull_meV_per_atom": 121}, "notes_on_the_results": {"notes": ["By their coarse meshes of k-points, the list's energies can be several meV off.", "The runs in the list of orders had another structure, spin state or filling of the orbitals than the ground state, so their energies don't measure the coupling of its spins.", "The magnetic order is undecided, since an order that lay near or below parallel spins in rougher runs has no final run on this structure. The values are for the lowest that has one.", "This is the lowest state found from eight collinear starts. The list's distances and energies, per Np, are from rougher runs with fewer k-points, on the structure to which parallel spins first relaxed. With the two compared states relaxed and with the full k-points, the best other state (spins opposed in 2/3 of the pairs at 4.02 Å, 1/3 at 6.96 Å and 2/3 at 7.95 Å) lies 21 meV per Np higher. The list leaves out further states, from +5.1 up.", "Parallel spins gain 61 meV per Np by a distortion that changes the crystal's symmetry, to which an opposed order led. Much of that gain may come from another filling of the f orbitals, and not from the atoms' moves.", "A distortion to a lower symmetry strains the crystal by up to 0.6% and shifts atoms by up to 0.03 Å, which is averaged out in the structure that is given.", "Another order, which lay 3.7 meV per Np below parallel spins in the rougher runs, has no final run on this state's structure. So their lead may be smaller.", "The minority spin has a gap of 1.69 eV, with the Fermi level within 0.05 eV of its lower edge. r²SCAN puts the filled 5f levels of neptunium too high and the empty ones too low, which can close a gap, and then makes its magnetic order and spin polarisation unreliable.", "Spin–orbit coupling takes the ground state's density of states at the Fermi level from 0.28 to 0.35 per eV per atom."]}}